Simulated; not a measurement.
{"formula": "TlAlGeO4", "space_group": "P31c", "property": "effective masses", "method": {"name": "r²SCAN without spin–orbit coupling or phonons, as the bare bands' conductivity masses, averaged over each edge's carriers at 300 K", "program": "The DFT code and BoltzTraP2 26.3.1", "known_error": "Without spin–orbit coupling, masses in compounds of Tl, Pb, Bi, Po or At can be far off, and in our tests on two lead chalcogenides were about four times the measured ones or more."}, "notes": ["A carrier's mass is the harmonic mean over directions.", "The distance to the next band is the least at one k-point, among the states within 0.1 eV of the edge.", "Spin–orbit coupling on its heavy atoms can change the masses markedly.", "Coordinates of k are in the reciprocal axes of the conventional cell.", "The remaining notes are on the crystal's structure and ground state.", "The gap in r²SCAN is typically 20 to 30% too narrow, by our tests.", "With spin–orbit coupling a gap in r²SCAN is usually too narrow, so it needn't be nearer the real one than the gap without."], "values": {"electron_mass_mₑ": 0.82, "electron_masses_by_direction_mₑ": {"in the ab plane": 0.85, "along c": 0.78}, "electron_density_of_states_mass_mₑ": 1.7, "effective_density_of_conduction_states_at_300_K_per_cm3": 5.4e+19, "conduction_bottom_at": "M", "distance_to_the_next_conduction_band_eV": 1.02, "hole_mass_mₑ": 2.5, "hole_masses_by_direction_mₑ": {"in the ab plane": 5.3, "along c": 1.2}, "hole_density_of_states_mass_mₑ": 4.6, "effective_density_of_valence_states_at_300_K_per_cm3": 2.5e+20, "valence_top_at": "near k = (0.34, 0.31, 0.02)", "distance_to_the_next_valence_band_eV": 0.05}, "structure": {"cell": {"a": 5.313, "c": 9.093}, "sites": [["Tl", "2a", 0, 0, 0], ["Al", "2b", "1/3", "2/3", 0.1847], ["Ge", "2b", "1/3", "2/3", 0.8021], ["O", "2b", "1/3", "2/3", 0.9933], ["O", "6c", 0.001, 0.3798, 0.7436]], "relaxed_in": "r²SCAN", "starting_structure": "a calculated one, made by putting other elements into a structure from the Materials Project or the Crystallography Open Database and relaxing it with the learned potential PET-OMat"}, "ground_state": {"method": "r²SCAN", "program": "dft", "energy_above_hull_meV_per_atom": 5, "magnetic_order": "none"}, "run_times": {"this_property": ["r²SCAN single point with band energies, 2 runs (14 atoms, 48 k-points): 10 s (bands at 1 k-point) and 20 s (bands at 40 k-points) on 4 vCPUs (Intel Xeon).", "r²SCAN single point with band energies, 4 runs (14 atoms, 48 k-points): from 10 s (bands at 188 k-points) to 28 s (bands at 320 k-points) on 16 vCPUs, summing to 75 s.", "BoltzTraP2, band interpolation and Boltzmann transport (14 atoms, 3 bands, 278 irreducible k-points): 5 s on 4 vCPUs (AMD EPYC).", "Together these used 22 vCPU-minutes."]}}